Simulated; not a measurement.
{"formula": "CrRuRhGe", "space_group": "F-43m", "property": "relaxed structure and formation energy", "method": {"name": "r²SCAN", "program": "dft", "known_error": "On magnetic metals in our tests, it missed measured formation enthalpies by 0.08 eV per atom and volumes by 2% on average. Its competing phases and elements may have used any of our builds. Put on one zero, their energies agreed within 0.13 meV per atom in nine of ten, but about one magnetic run in fifty ended in another state."}, "notes": ["A learned potential took the relaxation's first steps, and DFT finished it. No distortion of lower symmetry was looked for, except any that an order of spins or orbitals brings, so the crystal may be unstable against one.", "The hull is built from a list of measured and predicted phases of these elements, in the same method. Most of those were relaxed by a learned potential and then loosely by DFT, which in a few left the potential's cell as it was.", "In our tests the cohesive energies of 22 transition metals missed by 0.4 eV per atom on average, and a compound carries its elements' errors in proportion.", "The states at the Fermi level are averaged over about 0.1 eV.", "Our list of phases has no other structure of this formula, so none was compared.", "r²SCAN puts the magnetic metals Cr, Fe and Co too low in energy beside many of their compounds, so one that has been made can seem unstable, most of all where that element is among its competing phases. In our tests, the formation energies of CoSb, Co₂P, Zr₂Co, HfCo₂, FeGe, FeSi and Cr₃Si lay about 0.1 to 0.2 eV per atom above measured ones, but those of Pt's alloys with Cr or Fe (CrPt₃, FePt, FePt₃ and Fe₃Pt) lay about as far below.", "r²SCAN can give a metal moments that are too large, or that the real one lacks, and can choose the wrong order."], "caution": "Some of these results are doubtful; see the notes after them.", "structure": {"cell": {"a": 6.006}, "sites": [["Cr", "4a", 0, 0, 0], ["Ru", "4c", 0.25, 0.25, 0.25], ["Rh", "4d", 0.75, 0.75, 0.75], ["Ge", "4b", 0.5, 0.5, 0.5]], "relaxed_in": "r²SCAN", "before_relaxation": {"source": "a calculated one from the Alexandria database", "space_group": "F-43m", "cell": {"a": 6.048}, "sites": [["Cr", "4a", 0, 0, 0], ["Ru", "4c", 0.25, 0.25, 0.25], ["Rh", "4d", 0.75, 0.75, 0.75], ["Ge", "4b", 0.5, 0.5, 0.5]]}}, "values": {"formation_energy_eV_per_atom": -0.301, "energy_above_hull_meV_per_atom": 72, "cohesive_energy_eV_per_atom": 5.08, "band_gap_eV": 0.0, "states_at_fermi_level_per_eV_per_atom": 0.81, "unenhanced_sommerfeld_coefficient_mJ_per_K2_per_mol_of_atoms": 1.91, "density_g_per_cm3": 10.08, "volume_Å3_per_atom": 13.54, "magnetic_order": "antiferromagnetic", "kind_of_order_is_decided_in_this_method": true, "net_moment_μB_per_formula_unit": 0.0, "dimensions_of_bonding": 3, "is_polar": false, "nearest_neighbours_Å": {"Cr–Rh": 2.6, "Cr–Ru": 2.6, "Ru–Ge": 2.6}, "neighbours": {"Cr": "4 Ru at 2.60 Å, 4 Rh at 2.60 Å and 6 Ge at 3.00 Å", "Ru": "4 Ge at 2.60 Å, 4 Cr at 2.60 Å and 6 Rh at 3.00 Å", "Rh": "4 Cr at 2.60 Å, 4 Ge at 2.60 Å and 6 Ru at 3.00 Å", "Ge": "4 Ru at 2.60 Å, 4 Rh at 2.60 Å and 6 Cr at 3.00 Å"}, "lowest_mixture_of_other_formulas": [{"formula": "Rh2CrGe", "space_group": "I4/mmm", "share_of_atoms": 0.5, "formation_energy_eV_per_atom": -0.443, "structure_is_by_analogy": true}, {"formula": "Ru2CrGe", "space_group": "Fm-3m", "share_of_atoms": 0.5, "formation_energy_eV_per_atom": -0.301, "structure_is_from": "the Materials Project"}], "energy_above_that_mixture_meV_per_atom": 72}, "notes_on_the_results": {"notes": ["The formation energy is relative to antiferromagnetic bcc Cr, hcp Ru, fcc Rh and diamond Ge.", "In its magnetic order, a distortion shifts atoms by up to 0.06 Å, which is averaged out in the structure that is given."]}, "run_times": {"relaxation_and_ground_state": ["The learned potential PET-OMat, first guess at the structure, which DFT may not use (4 atoms): 7 s on 4 vCPUs (Intel Xeon).", "r²SCAN single point, 6 runs: from 6 s (4 atoms, 9×9×9 k-mesh, light settings) to 26 s (8 atoms, 512 k-points, spin-polarised, light settings) on 4 vCPUs (Intel Xeon), summing to 82 s.", "r²SCAN single point, 6 runs (spin-polarised): from 6 s (16 atoms, 256 k-points, light settings) to 30 s (16 atoms, 1,024 k-points) on 16 vCPUs, summing to 98 s.", "r²SCAN relaxation (4 atoms, 9×9×9 k-mesh, spin-polarised, 5 steps): 17 s on 4 vCPUs (Intel Xeon).", "r²SCAN relaxation, 3 runs (spin-polarised): from 12 s (4 atoms, 16×16×16 k-mesh, 4 steps) to 14 s (16 atoms, 196 k-points, 7 steps) on 16 vCPUs, summing to 38 s.", "r²SCAN single point with band energies (16 atoms, 1,024 k-points, bands at 111 k-points, spin-polarised): 62 s on 16 vCPUs (Intel Xeon).", "Together these used 60 vCPU-minutes."]}}